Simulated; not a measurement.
{"formula": "SrSnB12", "space_group": "Fm-3m", "property": "spin–orbit splittings at the band edges", "method": {"name": "r²SCAN with spin–orbit coupling", "program": "dft", "known_error": "In our tests on 11 semiconductors with no atom heavier than tellurium, r²SCAN's split-off energies were typically 5% under the measured ones (in Carrier and Wei, arXiv:cond-mat/0403409), while its gaps are usually too narrow, and its spin splittings have had only one test against measurement (Sakano et al., arXiv:1205.3005)."}, "notes": ["The bands, and so the gap, were made self-consistent with spin–orbit coupling, with no atom moved.", "The crystal has an inversion, which with time reversal keeps every level twofold, so no band's spins are split."], "values": {"r²SCAN_gap_without_the_coupling_eV": 0.53, "r²SCAN_gap_with_the_coupling_eV": 0.53, "valence_top_at": "X", "conduction_bottom_at": "X", "valence_spin_splitting_meV": 0, "valence_spin_splitting_coefficient_α_eV_Å": 0, "conduction_spin_splitting_meV": 0, "conduction_spin_splitting_coefficient_α_eV_Å": 0}, "structure": {"cell": {"a": 8.382}, "sites": [["Sr", "4a", 0, 0, 0], ["Sn", "4b", 0.5, 0.5, 0.5], ["B", "48g", 0.1015, 0.25, 0.25]], "relaxed_in": "r²SCAN", "starting_structure": "a calculated one from the Alexandria database"}, "ground_state": {"method": "r²SCAN", "program": "dft", "energy_above_hull_meV_per_atom": 102, "magnetic_order": "none"}, "notes_on_the_results": {"notes": ["Without the coupling, neither edge is a threefold level that lies clear of the other bands, so no split-off energy is given.", "The remaining notes are on the crystal's structure and ground state.", "At its size, the gap in r²SCAN is typically 20 to 40% too narrow, by our tests, and can be under half the real one."]}, "run_times": {"this_property": ["r²SCAN+SOC single point with band energies (14 atoms, 5×5×5 k-mesh, with a search for the band edges over many further k-points): 5 s on 16 vCPUs (AMD EPYC)."]}}